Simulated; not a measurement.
{"title": "Te in place of Si, by its depth in Br-covered Si(001)-2×1", "sort": "surface segregation", "process": "epitaxy on Si from the vapour, or its doping, pretreatment or contamination", "equation": "Te (deep) + Si (shallow) → Te (shallow) + Si (deep)", "surface": "Br-covered Si(001)-2×1: rows of dimers, eight to a cell. Each dangling bond bears Br.", "series": [{"series": "surface segregation, as the dopant changes (crystal: Si; face: (001)-2×1; cover: Br)", "what_changes": "the dopant", "here": "Te"}, {"series": "surface segregation, as the cover changes (dopant: Te; crystal: Si; face: (001)-2×1)", "what_changes": "the cover", "here": "Br"}], "method": {"slab": "The slab has 14 atomic layers, and was built at the bulk's r²SCAN+rVV10 lattice constants. Its lowest two layers are held, as is the underside's ending of H. The top's reconstruction and cover were chosen, and weren't tested against others. The dopant was relaxed from the lattice's sites, and from those with four neighbours in the lattice also with one bond stretched. No other form, such as an interstitial, was searched for. For this record DFT relaxed all but the 64 held atoms of the slab's 272 (Si₂₂₃H₃₂TeBr₁₆), in a periodic cell of 15.37 by 15.37 Å at 90° (2.36 nm²) that is 32.5 Å high.", "dft": "Plane-wave PAW DFT in our DFT code, with a cutoff of 510 eV (around which the plane waves fade out), the single k-point (0.25, 0.25), Gaussian smearing of 0.02 eV and a dipole correction. Each gas is one molecule in a box, at the same cutoff. Structures were converged on r²SCAN+rVV10's own forces, to 0.03 eV/Å unless a doubt says otherwise, by our optimiser, in which a learned potential only chooses the next point. Each energy is then a single point with a search for lower electronic states, magnetic ones included. The values in HSE06-D3(BJ), rev-vdW-DF2 and RPBE are such single points on r²SCAN+rVV10's structures, and not those methods' own minima or saddles. RPBE has no dispersion term, so can put a state that dispersion binds, as it does a large adsorbed molecule, far too high.", "search": "Each slab was relaxed by DFT from the built lattice, with no search for rebuilt forms, so a lower form may exist."}, "known_errors": ["This sort of step missed our check against measurements. Against 6 measured segregation enthalpies on Si(001) and Ge(001), r²SCAN+rVV10 was off by 0.29 eV on average (53% of their mean size), and too low in 4. On the same structures the error was 0.30 eV (53%) in HSE06-D3(BJ), 0.26 eV (47%) in rev-vdW-DF2, 0.28 eV (51%) in RPBE. Of 9 differences over 0.3 eV between those cases, r²SCAN+rVV10 had the right sign in 8, and was off by 0.39 eV (72%) on average. The references are all one laboratory's, from growth that may not have reached equilibrium, and no compound was checked.", "On our structures, mostly of non-metals, VASP's single points repeated 133 of r²SCAN+rVV10's barriers to 0.008 eV on average (1% of their mean size), and 159 reaction energies to 0.012 eV (1%). A finer k-mesh moved such values by under 0.01 eV on average (under 1%), and by 0.17 eV at most.", "Segregation energies can depend more on the k-mesh than that average, where the dopant gives a carrier. A dopant can also give its carrier to the surface's own states, and its energy then needn't have levelled off by the deep reference's layer.", "Energies are electronic ones, extrapolated to no smearing, with no zero-point, thermal or entropy terms and no spin–orbit coupling. They hold for this slab and coverage, and the slab's size wasn't varied for this case."], "doubts": ["Some of these results are doubtful; see the notes after them."], "values": [{"quantity": "segregation energy to the top atomic layer", "definition": "The neutral slab's energy with the Te atom there, less that with it in the ninth atomic layer, so it's negative where the shallower site is favoured. There is one Te atom to 236 Å² of the face, so neither state is the dilute bulk's. In a covered site the Te atom starts bonded to that site's Br.", "eV": {"r²SCAN+rVV10": -1.1, "HSE06-D3(BJ)": -1.03, "rev-vdW-DF2": -1.1, "RPBE": -1.17}, "agreement": "The slab's 3 methods with dispersion agree on the sign, and span 0.07 eV, or 6% of r²SCAN+rVV10's value. RPBE, without dispersion, has the same sign as r²SCAN+rVV10."}, {"quantity": "segregation energy to the second atomic layer", "definition": "As for the value before, at this site.", "eV": {"r²SCAN+rVV10": -0.47, "HSE06-D3(BJ)": -0.45, "rev-vdW-DF2": -0.4, "RPBE": -0.36}, "agreement": "The slab's 3 methods with dispersion agree on the sign, and span 0.07 eV, or 15% of r²SCAN+rVV10's value. RPBE, without dispersion, has the same sign as r²SCAN+rVV10."}, {"quantity": "segregation energy to the third atomic layer (between the dimer rows)", "definition": "As for the value before, at this site.", "eV": {"r²SCAN+rVV10": -0.03, "HSE06-D3(BJ)": 0.0, "rev-vdW-DF2": -0.04, "RPBE": -0.05}, "agreement": "The slab's 3 methods with dispersion span 0.04 eV."}, {"quantity": "segregation energy to the third atomic layer (under a dimer row)", "definition": "As for the value before, at this site.", "eV": {"r²SCAN+rVV10": -0.16, "HSE06-D3(BJ)": -0.3, "rev-vdW-DF2": -0.22, "RPBE": -0.09}, "agreement": "The slab's 3 methods with dispersion agree on the sign, and span 0.14 eV, or 87% of r²SCAN+rVV10's value. RPBE, without dispersion, has the same sign as r²SCAN+rVV10."}, {"quantity": "segregation energy to the fourth atomic layer (between the dimer rows)", "definition": "As for the value before, at this site.", "eV": {"r²SCAN+rVV10": -0.13, "HSE06-D3(BJ)": -0.09, "rev-vdW-DF2": -0.14, "RPBE": -0.14}, "agreement": "The slab's 3 methods with dispersion agree on the sign, and span 0.05 eV, or 38% of r²SCAN+rVV10's value. RPBE, without dispersion, has the same sign as r²SCAN+rVV10."}, {"quantity": "segregation energy to the fourth atomic layer (under a dimer row)", "definition": "As for the value before, at this site.", "eV": {"r²SCAN+rVV10": 0.02, "HSE06-D3(BJ)": 0.0, "rev-vdW-DF2": 0.01, "RPBE": 0.0}, "agreement": "The slab's 3 methods with dispersion span 0.02 eV."}, {"quantity": "segregation energy to the sixth atomic layer", "definition": "As for the value before, at this site.", "eV": {"r²SCAN+rVV10": 0.02, "HSE06-D3(BJ)": 0.01, "rev-vdW-DF2": 0.02, "RPBE": 0.02}, "agreement": "The slab's 3 methods with dispersion agree on the sign, and span 0.01 eV."}, {"quantity": "segregation energy to the top atomic layer, with that site's Br gone to the gas as ½ Br₂", "definition": "The energy of the slab with a bare Te atom in its top layer and of half a Br₂ molecule, less that of the wholly covered slab with the Te atom in the ninth atomic layer.", "eV": {"r²SCAN+rVV10": -0.41, "HSE06-D3(BJ)": -0.35, "rev-vdW-DF2": -0.42, "RPBE": -0.83}, "agreement": "The slab's 3 methods with dispersion agree on the sign, and span 0.07 eV, or 17% of r²SCAN+rVV10's value. RPBE, without dispersion, has the same sign as r²SCAN+rVV10."}], "notes": ["HSE06-D3(BJ)'s values are less sure, since the program warned of the state “Te in the fourth atomic layer (under a dimer row)”, the state “Te in the ninth atomic layer” and the state “Te in the top atomic layer, without that site's Br” (gap may close)."], "states": {"about": "All of these are r²SCAN+rVV10's, unless a key names another method. An atom's number is its place in the cell, and a bonded neighbour is any atom within about 1.3 times the sum of the covalent radii, which at a saddle can be a mere contact. Bader's charges are left out where their basins were doubtful, and on a slab with covalent bonds between like atoms, where their signs can mislead. Löwdin's are on another scale, and are too positive by the electrons that their orbitals miss, as their mean shows. Atoms' moments are Hirshfeld's. A slab's gap and edges are those of the whole thin slab at its k-points, surface states and underside included, so they aren't the material's own. Those points omit Γ, so they can overstate even the slab's gap, and serve only to compare states. Where a molecule has no bound empty level, its LUMO is a state of its box. The dipole is the whole cell's, and is positive where its positive end is on top.", "each": [{"state": "Te in the top atomic layer", "formula": "Si₂₂₃H₃₂TeBr₁₆", "forms_relaxed_by_dft": 1, "bonded_neighbours_Å": {"Te11": "Si27 2.72, Si23 2.72, Si12 2.72, Br271 2.82"}, "loewdin_charges_e": {"Te11": 0.47, "mean of all atoms": 0.04}, "gap_eV": {"r²SCAN+rVV10": 1.09, "HSE06-D3(BJ)": 1.42}, "band_edges_from_the_vacuum_eV": {"r²SCAN+rVV10": {"highest_filled": -5.95, "lowest_empty": -4.85}, "HSE06-D3(BJ)": {"highest_filled": -6.18, "lowest_empty": -4.76}}, "dipole_e_Å": -1.31, "positions_Å": "Te11 8.31 7.69 25.12; Si12 10.95 7.69 24.49; Si23 7.81 5.79 23.23; Si27 7.81 9.58 23.24; Br271 8.95 7.70 27.87"}, {"state": "Te in the second atomic layer", "formula": "Si₂₂₃H₃₂TeBr₁₆", "forms_relaxed_by_dft": 2, "bonded_neighbours_Å": {"Te23": "Si39 2.67, Si11 2.69, Si7 2.70, Si38 2.72"}, "loewdin_charges_e": {"Te23": 0.32, "mean of all atoms": 0.04}, "gap_eV": {"r²SCAN+rVV10": 0.33, "HSE06-D3(BJ)": 0.5}, "band_edges_from_the_vacuum_eV": {"r²SCAN+rVV10": {"highest_filled": -4.79, "lowest_empty": -4.46}, "HSE06-D3(BJ)": {"highest_filled": -4.84, "lowest_empty": -4.34}}, "dipole_e_Å": -0.77, "positions_Å": "Si7 8.67 3.53 24.72; Si11 8.66 8.00 24.71; Te23 7.60 5.76 23.64; Si38 5.60 5.77 21.80; Si39 9.61 5.76 21.87"}, {"state": "Te in the third atomic layer (between the dimer rows)", "formula": "Si₂₂₃H₃₂TeBr₁₆", "forms_relaxed_by_dft": 2, "bonded_neighbours_Å": {"Te38": "Si22 2.65, Si23 2.65, Si54 2.73, Si58 2.74"}, "loewdin_charges_e": {"Te38": 0.32, "mean of all atoms": 0.04}, "gap_eV": {"r²SCAN+rVV10": 0.26, "HSE06-D3(BJ)": 0.38}, "band_edges_from_the_vacuum_eV": {"r²SCAN+rVV10": {"highest_filled": -4.68, "lowest_empty": -4.41}, "HSE06-D3(BJ)": {"highest_filled": -4.67, "lowest_empty": -4.29}}, "dipole_e_Å": -0.68, "positions_Å": "Si22 3.52 5.77 23.47; Si23 8.02 5.76 23.48; Te38 5.77 5.77 22.08; Si54 5.77 3.57 20.46; Si58 5.76 7.97 20.45"}, {"state": "Te in the third atomic layer (under a dimer row)", "formula": "Si₂₂₃H₃₂TeBr₁₆", "forms_relaxed_by_dft": 2, "bonded_neighbours_Å": {"Te39": "Si59 2.57, Si55 2.57, Si24 2.59"}, "loewdin_charges_e": {"Te39": 0.29, "mean of all atoms": 0.04}, "gap_eV": {"r²SCAN+rVV10": 0.66, "HSE06-D3(BJ)": 0.91}, "band_edges_from_the_vacuum_eV": {"r²SCAN+rVV10": {"highest_filled": -5.31, "lowest_empty": -4.65}, "HSE06-D3(BJ)": {"highest_filled": -5.45, "lowest_empty": -4.54}}, "dipole_e_Å": -1.04, "positions_Å": "Si24 11.48 5.77 23.36; Te39 9.40 5.76 21.82; Si55 9.63 3.68 20.33; Si59 9.63 7.85 20.33"}, {"state": "Te in the fourth atomic layer (between the dimer rows)", "formula": "Si₂₂₃H₃₂TeBr₁₆", "forms_relaxed_by_dft": 2, "bonded_neighbours_Å": {"Te58": "Si42 2.70, Si75 2.71, Si74 2.71, Si38 2.71"}, "loewdin_charges_e": {"Te58": 0.28, "mean of all atoms": 0.04}, "gap_eV": {"r²SCAN+rVV10": 0.25, "HSE06-D3(BJ)": 0.36}, "band_edges_from_the_vacuum_eV": {"r²SCAN+rVV10": {"highest_filled": -4.71, "lowest_empty": -4.46}, "HSE06-D3(BJ)": {"highest_filled": -4.71, "lowest_empty": -4.35}}, "dipole_e_Å": -0.72, "positions_Å": "Si38 5.76 5.50 22.30; Si42 5.77 9.86 22.28; Te58 5.77 7.68 20.69; Si74 3.65 7.69 19.00; Si75 7.88 7.69 19.00"}, {"state": "Te in the fourth atomic layer (under a dimer row)", "formula": "Si₂₂₃H₃₂TeBr₁₆", "forms_relaxed_by_dft": 2, "bonded_neighbours_Å": {"Te59": "Si76 2.63, Si75 2.63, Si43 2.67, Si39 2.67"}, "loewdin_charges_e": {"Te59": 0.33, "mean of all atoms": 0.04}, "gap_eV": {"r²SCAN+rVV10": 0.24, "HSE06-D3(BJ)": 0.34}, "band_edges_from_the_vacuum_eV": {"r²SCAN+rVV10": {"highest_filled": -4.77, "lowest_empty": -4.53}, "HSE06-D3(BJ)": {"highest_filled": -4.76, "lowest_empty": -4.42}}, "dipole_e_Å": -0.83, "positions_Å": "Si39 9.61 5.46 22.00; Si43 9.61 9.91 21.99; Te59 9.61 7.69 20.51; Si75 7.41 7.69 19.06; Si76 11.80 7.69 19.06"}, {"state": "Te in the sixth atomic layer", "formula": "Si₂₂₃H₃₂TeBr₁₆", "forms_relaxed_by_dft": 2, "bonded_neighbours_Å": {"Te87": "Si102 2.64, Si71 2.66, Si75 2.67, Si103 2.72"}, "loewdin_charges_e": {"Te87": 0.31, "mean of all atoms": 0.04}, "gap_eV": {"r²SCAN+rVV10": 0.16, "HSE06-D3(BJ)": 0.28}, "band_edges_from_the_vacuum_eV": {"r²SCAN+rVV10": {"highest_filled": -4.69, "lowest_empty": -4.53}, "HSE06-D3(BJ)": {"highest_filled": -4.68, "lowest_empty": -4.4}}, "dipole_e_Å": -0.81, "positions_Å": "Si71 7.62 3.60 19.39; Si75 7.61 7.95 19.41; Te87 7.67 5.78 17.85; Si102 5.53 5.77 16.31; Si103 9.90 5.76 16.29"}, {"state": "Te in the ninth atomic layer", "formula": "Si₂₂₃H₃₂TeBr₁₆", "forms_relaxed_by_dft": 2, "bonded_neighbours_Å": {"Te139": "Si151 2.66, Si122 2.66, Si155 2.66, Si123 2.71"}, "loewdin_charges_e": {"Te139": 0.31, "mean of all atoms": 0.04}, "gap_eV": {"r²SCAN+rVV10": 0.21, "HSE06-D3(BJ)": 0.32}, "band_edges_from_the_vacuum_eV": {"r²SCAN+rVV10": {"highest_filled": -4.78, "lowest_empty": -4.57}, "HSE06-D3(BJ)": {"highest_filled": -4.75, "lowest_empty": -4.44}}, "dipole_e_Å": -0.97, "positions_Å": "Si122 5.52 7.69 15.29; Si123 9.91 7.68 15.38; Te139 7.72 7.69 13.79; Si151 7.69 5.53 12.25; Si155 7.68 9.85 12.24"}, {"state": "Te in the top atomic layer, without that site's Br", "formula": "Si₂₂₃H₃₂TeBr₁₅", "forms_relaxed_by_dft": 1, "bonded_neighbours_Å": {"Te11": "Si23 2.62, Si27 2.62, Si12 2.67"}, "loewdin_charges_e": {"Te11": 0.26, "mean of all atoms": 0.04}, "moments_muB": {"cell": 0.7}, "gap_eV": {"r²SCAN+rVV10": 0.03, "HSE06-D3(BJ)": 0.11}, "band_edges_from_the_vacuum_eV": {"HSE06-D3(BJ)": {"highest_filled": -4.33, "lowest_empty": -4.23}}, "dipole_e_Å": -0.5, "positions_Å": "Te11 8.26 7.68 24.80; Si12 10.91 7.68 24.46; Si23 7.80 5.68 23.18; Si27 7.79 9.70 23.18"}, {"state": "Br₂ in the gas", "formula": "Br₂", "bonded_neighbours_Å": {"Br1": "Br2 2.29"}, "loewdin_charges_e": {"Br1": 0.03, "mean of all atoms": 0.03}, "homo_lumo_gap_eV": {"r²SCAN+rVV10": 2.65, "HSE06-D3(BJ)": 3.71}}]}, "notes_on_the_results": {"doubts": ["The slab is bonded otherwise in the state “Te in the third atomic layer (under a dimer row)” than in “Te in the ninth atomic layer” (Si23–Te39 parted), so the energy between them includes that rebuilding."]}, "run_times": ["r²SCAN+rVV10 relaxation in our DFT code, with the learned potential PET-MAD choosing the steps, 15 runs (272 atoms): 188 to 1,233 s each on 16 vCPUs (AMD EPYC, Intel Xeon).", "r²SCAN+rVV10 single point in our DFT code, with a search for lower electronic states, 16 runs (271 to 272 atoms): 265 to 1,723 s each on 16 vCPUs (AMD EPYC, Intel Xeon).", "a run of our DFT code that needed more memory (271 atoms): 427 s on 16 vCPUs (AMD EPYC).", "r²SCAN+rVV10 relaxation in our DFT code, with the learned potential PET-MAD choosing the steps (271 atoms): 659 s on 32 vCPUs (Intel Xeon).", "r²SCAN+rVV10 relaxation of a molecule in our DFT code, with the learned potential PET-MAD choosing the steps (2 atoms): 43 s on 8 vCPUs (Intel Xeon).", "r²SCAN+rVV10 single point of a molecule in our DFT code, with a search for lower electronic states (2 atoms): 18 s on 8 vCPUs (AMD EPYC).", "rev-vdW-DF2 single point in our DFT code, with a search for lower electronic states, 9 runs (271 to 272 atoms): 159 to 569 s each on 16 vCPUs (AMD EPYC, Intel Xeon).", "RPBE single point in our DFT code, with a search for lower electronic states, 9 runs (271 to 272 atoms): 145 to 1,107 s each on 16 vCPUs (AMD EPYC, Intel Xeon).", "HSE06-D3(BJ) single point in our DFT code, with a search for lower electronic states, 9 runs (271 to 272 atoms): 39 to 45 s each on one H100.", "rev-vdW-DF2 single point of a molecule in our DFT code, with a search for lower electronic states (2 atoms): 70 s on 8 vCPUs (Intel Xeon).", "RPBE single point of a molecule in our DFT code, with a search for lower electronic states (2 atoms): 7 s on 8 vCPUs (AMD EPYC).", "HSE06-D3(BJ) single point of a molecule in our DFT code, with a search for lower electronic states (2 atoms): 77 s on 8 vCPUs (Intel Xeon).", "ωB97M-V single point of a molecule in our DFT code, with a search for lower electronic states (2 atoms): 26 s on 8 vCPUs (AMD EPYC)."]}